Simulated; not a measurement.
{"formula": "In2AsP", "space_group": "P-4m2", "property": "electronic permittivity and Born charges", "method": {"name": "HSE06 perturbation theory, with the ions held, on the structure from r²SCAN+rVV10", "program": "dft", "known_error": "In our tests of HSE06 on 19 crystals without moments, the electronic permittivity was typically 2% from the measured one, and at worst 35% too low."}, "notes": ["The indices and the reflectance, at normal incidence, hold well below the gap and above the vibrations, and the polarisability is by Clausius and Mossotti's relation. A single permittivity is a mean over directions, and the single index and the reflectance follow from the mean electronic permittivity. The principal indices are listed lowest first, and the birefringence is their spread.", "Tensors have x along a and y in the plane of a and b, and a Born tensor is that of the atom at its site's listed position, with a row for each direction of the field.", "The structure's stability wasn't tested in HSE06."], "caution": "Some of these results are doubtful; see the notes after them.", "values": {"electronic_permittivity": 10.2, "refractive_index": 3.2, "principal_refractive_indices": [3.193, 3.198, 3.198], "birefringence": 0.005, "reflectance_below_the_gap": 0.274, "electronic_polarisability_Å3_per_formula_unit": 19.3, "electronic_permittivity_tensor": [[10.2, 0, 0], [0, 10.2, 0], [0, 0, 10.2]], "born_charges_e": [{"site": "In", "mean": 2.57, "tensor": [[2.55, 0, 0], [0, 2.58, 0], [0, 0, 2.57]]}, {"site": "As", "mean": -2.39, "tensor": [[-2.35, 0, 0], [0, -2.35, 0], [0, 0, -2.49]]}, {"site": "P", "mean": -2.74, "tensor": [[-2.79, 0, 0], [0, -2.79, 0], [0, 0, -2.66]]}]}, "structure": {"cell": {"a": 4.231, "c": 5.98}, "sites": [["In", "2g", 0, 0.5, 0.2578], ["As", "1a", 0, 0, 0], ["P", "1c", 0.5, 0.5, 0.5]], "relaxed_in": "r²SCAN+rVV10", "starting_structure": "a calculated one from the Materials Project"}, "ground_state": {"method": "r²SCAN+rVV10", "program": "dft", "energy_above_hull_meV_per_atom": 5, "magnetic_order": "none"}, "notes_on_the_results": {"notes": ["Where the gap without exact exchange is narrow or closed, as it is here, HSE06's electronic permittivity can be far off.", "The remaining notes are on the crystal's structure and ground state.", "At its size, the gap in r²SCAN+rVV10 is typically 20 to 40% too narrow, by our tests, and can be under half the real one."]}, "run_times": {"this_property": ["HSE06 single point (4 atoms, 72 k-points): 12 s on 16 vCPUs (AMD EPYC).", "HSE06 DFPT permittivity and Born charges with their ground state (4 atoms, 72 k-points): 2.9 min on 16 vCPUs (AMD EPYC).", "HSE06 DFPT permittivity and Born charges with their ground state (4 atoms, 256 k-points, 1,568-point non-uniform k-mesh for the field's response in a reduced basis, 3×3×3 k-mesh for the exact exchange in that response): 6.5 min on 32 vCPUs (AMD EPYC).", "Together these used 4.3 vCPU-hours."]}}